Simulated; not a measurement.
{"formula": "Ce7Rh3", "space_group": "P6_3mc", "property": "magnetic ground state among collinear orders", "method": {"name": "r²SCAN", "program": "dft", "known_error": "On compounds of Ce, Yb and the actinides in our tests, it told rightly whether a magnet has a net moment or is an antiferromagnet in 29 of 41, and gave moments to 30 of 43 that have no magnetic order. Its competing phases and elements may have used any of our builds. Put on one zero, their energies agreed within 0.13 meV per atom in nine of ten, but about one magnetic run in fifty ended in another state."}, "notes": ["The moments are spins alone, and a site's is that within a sphere whose radius is about 0.4 of its atom's shortest bond.", "A label such as Ce1 counts that element's sites, in the structure's order.", "The polarisation is averaged over about 0.1 eV.", "r²SCAN leaves the 4f electron of trivalent Ce at the Fermi level, which can make an insulator a metal. A partly filled 4f shell has several states in r²SCAN, and a calculation can end in one that is up to 0.1 eV per atom above the lowest.", "r²SCAN can give a metal moments that are too large, or that the real one lacks, and can choose the wrong order.", "The moment on Ce is the spin alone, without the orbital moment, which opposes the spin and is usually larger."], "caution": "Some of these results are doubtful; see the notes after them.", "values": {"magnetic_order": "ferromagnetic", "kind_of_order_is_decided_in_this_method": true, "net_moment_μB_per_formula_unit": 7.97, "magnetisation_T": 0.34, "site_moments_μB": {"Ce1": 0.87, "Ce2": 0.92, "Ce3": 0.96, "Rh": -0.07}, "spin_polarisation_at_fermi_level_percent": 40, "list_of_orders": [{"order": "parallel spins", "energy_meV_per_magnetic_atom": 0}, {"order": "spins opposed in 1/3 of the Ce3–Ce3 pairs at 3.46 Å, 1/3 of the Ce1–Ce3 pairs at 3.48 Å and none of the Ce2–Ce3 pairs at 3.60 Å", "energy_meV_per_magnetic_atom": 7.5}, {"order": "spins opposed in all of the Ce3–Ce3 pairs at 3.46 Å, 2/3 of the Ce1–Ce3 pairs at 3.48 Å and 2/3 of the Ce2–Ce3 pairs at 3.60 Å", "energy_meV_per_magnetic_atom": 10.2}]}, "structure": {"cell": {"a": 9.817, "c": 6.454}, "sites": [["Ce", "2b", "1/3", "2/3", 0], ["Ce", "6c", 0.1252, 0.8748, 0.242], ["Ce", "6c", 0.4637, 0.5363, 0.5252], ["Rh", "6c", 0.1866, 0.8134, 0.7651]], "relaxed_in": "r²SCAN", "starting_structure": "a calculated one from the Materials Project"}, "measured": ["The measured magnetic order is ferromagnetic, at 4.2 K, from magnetisation curves, on a polycrystal (Tsutaoka et al., Acta Physica Polonica B, 2003).", "A real order can be non-collinear, or repeat over a longer distance than any of the few arrangements that are calculated."], "ground_state": {"method": "r²SCAN", "program": "dft", "energy_above_hull_meV_per_atom": 0}, "notes_on_the_results": {"notes": ["By their coarse meshes of k-points, the list's energies can be several meV off.", "This is the lowest state found from 11 collinear starts. The list's distances and energies, per Ce, are from rougher runs with fewer k-points, on the structure relaxed from parallel spins. The list leaves out further states, from +18.7 up."]}}